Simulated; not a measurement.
{"what": "The passage of one Cr atom through monolayer h-BN with a Stone–Wales defect.", "series": ["Metals through monolayer h-BN with a Stone–Wales defect (the metal changes)", "Cr through openings in monolayer h-BN (the opening changes)", "Cr through sheets with a Stone–Wales defect (the sheet changes)"], "method": "Plane-wave PAW DFT in our DFT code, with a smooth cutoff about 510 eV, Gaussian smearing of 0.01 eV, a dipole correction and a search for lower electronic states at each minimum and top. Structures, and every value that names no other method, are from r²SCAN+rVV10 on Γ alone, at its own lattice constant. The values of HSE06+rVV10, rev-vdW-DF2, RPBE are single points at those structures, and not their own minima or saddles. HSE06's rVV10 has our DFT code's own fitted damping. RPBE has no dispersion. The periodic cell is neutral, with one guest, and the sheet free-standing, with no substrate, metal film or field. Energies are static, with no zero-point or thermal terms, and with collinear spin and no spin–orbit coupling.", "search": "The learned potential PET-MAD-S 1.6 proposed the structures: it dropped the atom on up to ten spots of each face (or of one, where they're alike) and put it at 16 random places in the sheet, all within 2.5 Å of the defect's middle, and relaxed 14 ways through, of which 3 had their minima relaxed in DFT. The minima and tops given here were then relaxed in r²SCAN+rVV10, with every atom free and the cell fixed, the tops by a climbing elastic band. The atom was also dropped into the widest channel in r²SCAN+rVV10 itself. The path is the lowest over all those hops, which may be joined through copies by symmetry. Hops that looked far lower than the highest weren't climbed. No path was tried on which the atom stays behind in place of one of the sheet's, so a lower route may exist.", "lab_check": "The barriers are unchecked, as we found no measured one for a metal's passage through a known opening. Against related measurements, mostly on supported sheets or bulk crystals, r²SCAN+rVV10 missed two of our marks. Taking a top under the free atom's energy plus 0.3 eV as passable, it gave 4 of 5 reported outcomes (3 of them inferred with DFT's help), but not the only one that was blocked, Au at bilayer silica. For K on graphene it gave a binding 46% (0.46 eV) stronger, and a height just over 7% lower, than those on graphite, against marks of 25% and 7%. It met our marks on 6 bond lengths in graphene's holes (1.2% off on average; 4 are EXAFS fits of N-doped carbon powders) and on adatoms' sites and magnetism (5 of 6 right, but not Co's site).", "known_errors": "The search can miss a lower path or minimum. A second one, with other random starts and twice the effort, moved 5 of 58 random cases' barriers by over 0.1 eV: one down by 0.4 eV (53%), and four up by 8 to 14%. Another learned potential led DFT to a barrier over 0.1 eV lower in 2 of 27 (by 4 to 5%), and to such a deeper minimum in 1 of 28 (by 7% of its binding). Cells about twice as large moved 10 barriers by 0.05 eV on average (1.5% of their mean, but 45% of the smallest), and their binding energies by up to 7%, though the cases that depend most on the k-mesh weren't among them. In 4 cases VASP, on the same structures, differed by up to 0.02 eV in the barrier (at most 8%) and up to 0.13 eV in the binding energy (29% of that one).", "definitions": "A minimum counts if the guest has pulled none of the sheet's atoms from its place and lies within 3.3 Å of the defect's axis, or else only where no other was found. A landing is the lowest such one that an atom dropped from that side relaxed into, which can lie within the sheet, or at which the proposed paths stopped at over 0.5 Å from the middle on that side, if the way from there has the same top. A barrier is the path's top over that landing, so it leaves out the energy to get away again afterwards. The binding energy is the free atom's and the empty sheet's, less that of the deepest minimum that counts, which needn't lie on the path. A height is over the sheet's middle plane, as that lies about the atom. The solid metal is antiferromagnetic bcc Cr.", "empty_sheet": {"cell": "B36N36", "unstrained_lattice_constant_A": 2.499, "faces_are_alike": false, "widest_straight_channel_radius_to_the_nuclei_A": 1.52, "buckling_A": 1.64, "cell_moment_muB": {"r²SCAN+rVV10": 0.0, "HSE06+rVV10": 0.0, "rev-vdW-DF2": 0.0, "RPBE": 0.0}, "highest_filled_and_lowest_empty_level_from_the_upper_vacuum_eV": {"r²SCAN+rVV10": [-5.66, -1.74], "HSE06+rVV10": [-6.22, -1.52]}, "about": "This is the lowest form that was found from starts near the plain cut. One whose atoms have hopped to other sites could be lower.", "largest_move_as_the_opening_relaxed_A": 0.89}, "free_atom_moment_muB": {"r²SCAN+rVV10": 6.0, "HSE06+rVV10": 6.0, "rev-vdW-DF2": 6.0, "RPBE": 6.0}, "outcome": "In the atom's deepest minimum the rotated bond has turned back, so the defect is gone, which gains the sheet alone 7.2 eV in r²SCAN+rVV10. So no binding energy is given. A trap lies on the path, out of which the atom has to climb about 2.5 eV in r²SCAN+rVV10, more than the barrier from above. On the way from below the atom meets a trap, out of which it has to climb about 2.5 eV in r²SCAN+rVV10, more than the barrier from that side. The highest hop stays outside the sheet, on one face, so the crossing itself is easier than the barrier.", "energies": {"barrier_from_above_eV": {"r²SCAN+rVV10": 0.48, "HSE06+rVV10": 0.73, "rev-vdW-DF2": 0.48, "RPBE": 0.51}, "barrier_from_below_eV": {"r²SCAN+rVV10": 0.57, "HSE06+rVV10": 0.85, "rev-vdW-DF2": 0.6, "RPBE": 0.73}, "top_over_the_free_atom_eV": {"r²SCAN+rVV10": -0.05, "HSE06+rVV10": 0.34, "rev-vdW-DF2": -0.03, "RPBE": 0.44}, "top_over_the_solid_metal_eV": {"r²SCAN+rVV10": 3.7}, "top_over_an_adatom_on_the_perfect_sheet_eV": {"r²SCAN+rVV10": 0.21, "HSE06+rVV10": 0.53, "rev-vdW-DF2": 0.21, "RPBE": 0.3}}, "agreement": {"barrier_from_above": "The 4 functionals span 0.25 eV (52% of r²SCAN+rVV10's value), and agree on the sign.", "top_over_the_free_atom": "The 4 functionals span 0.49 eV, and differ in sign."}, "landing_from_above": {"height_A": 2.36, "nearest_neighbours_A": {"B": [2.52, 2.54]}, "guest_hirshfeld_moment_muB": 5.39, "guest_bader_charge_e": 0.24, "largest_move_of_a_sheet_atom_A": 0.09, "cell_moment_muB": {"r²SCAN+rVV10": 6.0, "HSE06+rVV10": 6.0, "rev-vdW-DF2": 6.0, "RPBE": 6.0}, "highest_filled_and_lowest_empty_level_from_the_upper_vacuum_eV": {"r²SCAN+rVV10": [-3.99, -2.38], "HSE06+rVV10": [-4.06, -2.14]}}, "landing_from_below": {"height_A": -2.55, "nearest_neighbours_A": {"B": [2.48, 2.49]}, "guest_hirshfeld_moment_muB": 5.4, "guest_bader_charge_e": 0.24, "largest_move_of_a_sheet_atom_A": 0.08, "cell_moment_muB": {"r²SCAN+rVV10": 6.0, "HSE06+rVV10": 6.0, "rev-vdW-DF2": 6.0, "RPBE": 6.0}, "highest_filled_and_lowest_empty_level_from_the_upper_vacuum_eV": {"r²SCAN+rVV10": [-3.97, -2.22], "HSE06+rVV10": [-4.14, -2.11]}}, "deepest_minimum": {"height_A": -2.64, "nearest_neighbours_A": {"N": [2.62]}, "guest_hirshfeld_moment_muB": 5.65, "guest_bader_charge_e": 0.1, "sheet_bonds_opened": ["B–B from 1.69 to 2.51 Å", "N–N from 1.45 to 2.50 Å"], "sheet_bonds_made": ["B–N from 2.47 to 1.44 Å", "B–N from 2.64 to 1.45 Å"], "largest_move_of_a_sheet_atom_A": 1.05, "cell_moment_muB": {"r²SCAN+rVV10": 6.0, "HSE06+rVV10": 6.0, "rev-vdW-DF2": 6.0, "RPBE": 6.0}, "highest_filled_and_lowest_empty_level_from_the_upper_vacuum_eV": {"r²SCAN+rVV10": [-3.41, -1.15], "HSE06+rVV10": [-3.8, -1.38]}}, "top_of_the_path": {"height_A": 2.42, "nearest_neighbours_A": {"N": [2.1, 2.28]}, "guest_hirshfeld_moment_muB": 5.3, "guest_bader_charge_e": 0.32, "largest_move_of_a_sheet_atom_A": 0.64, "cell_moment_muB": {"r²SCAN+rVV10": 6.0, "HSE06+rVV10": 6.0, "rev-vdW-DF2": 6.0, "RPBE": 6.0}, "highest_filled_and_lowest_empty_level_from_the_upper_vacuum_eV": {"r²SCAN+rVV10": [-3.64, -2.8], "HSE06+rVV10": [-3.7, -2.48]}, "energy_of_bending_the_sheet_alone_eV": 0.62}, "path": {"about": "From above to below, in r²SCAN+rVV10. Energies count from the landing from above, and the images' include the smearing's entropy.", "steps": [{"minimum_eV": 0.0, "height_A": 2.36, "nearest_neighbours_A": {"B": [2.52, 2.54]}}, {"hop": "climbed", "top_eV": 0.48, "images_height_A": [2.36, 2.6, 2.42, 1.87, 1.74, 1.39, 1.2, 1.12], "images_eV": [0.0, 0.17, 0.48, -1.95, -1.47, -0.47, -1.53, -1.68], "images_cell_moment_muB": [6.0, 6.0, 6.0, 4.0, 4.0, 4.0, 4.0, 4.0], "its_dips_relaxed": [{"minimum_eV": -2.03, "height_A": 1.92, "nearest_neighbours_A": {"N": [1.86, 1.87]}}]}, {"minimum_eV": -1.68, "height_A": 1.12, "nearest_neighbours_A": {"N": [1.85, 1.88], "B": [2.39]}}, {"hop": "climbed", "top_eV": -1.43, "images_height_A": [1.12, 0.95, 0.34, -0.36, -0.58, -0.97, -1.11, -1.09], "images_eV": [-1.68, -1.63, -1.43, -1.66, -1.72, -1.71, -1.75, -1.77], "images_cell_moment_muB": [4.0, 4.0, 4.0, 4.0, 4.0, 4.0, 4.0, 2.0]}, {"minimum_eV": -1.77, "height_A": -1.09, "nearest_neighbours_A": {"N": [1.84, 1.88, 1.99], "B": [1.99]}}, {"hop": "not climbed, as it looked far lower than the highest"}, {"minimum_eV": -1.52, "height_A": -0.37, "nearest_neighbours_A": {"N": [1.86, 1.87, 2.03], "B": [2.25, 2.39, 2.43]}}, {"hop": "climbed", "top_eV": 0.48, "images_height_A": [-0.37, -1.19, -1.91, -1.25, -1.25, -1.58, -1.88, -2.42, -2.36], "images_eV": [-1.52, -1.65, -1.09, -1.59, -1.4, -1.02, -1.96, 0.48, 0.0], "images_cell_moment_muB": [4.0, 4.0, 4.0, 4.0, 4.0, 4.0, 4.0, 6.0, 6.0], "its_dips_relaxed": [{"minimum_eV": -1.68, "height_A": -1.12, "nearest_neighbours_A": {"N": [1.85, 1.88], "B": [2.39]}}, {"minimum_eV": -1.68, "height_A": -1.12, "nearest_neighbours_A": {"N": [1.85, 1.88], "B": [2.39]}}]}, {"minimum_eV": 0.0, "height_A": -2.36, "nearest_neighbours_A": {"B": [2.52, 2.54]}}, {"hop": "climbed", "top_eV": 0.18, "images_height_A": [-2.36, -2.48, -2.53, -2.55, -2.55], "images_eV": [0.0, 0.08, 0.18, 0.02, -0.09], "images_cell_moment_muB": [6.0, 6.0, 6.0, 6.0, 6.0]}, {"minimum_eV": -0.09, "height_A": -2.55, "nearest_neighbours_A": {"B": [2.48, 2.49]}}], "crosses_this_far_from_the_axis_A": 0.3, "higher_paths_tops_eV": [1.02]}, "structures": {"about": "Cartesian positions in Å, from r²SCAN+rVV10, of the guest and of 24 of the sheet's atoms about its way.", "cell": [[14.996, 0.0, 0.0], [-7.498, 12.987, 0.0], [0.0, 0.0, 14.0]], "empty": ["B -0.38 -0.44 -0.41", "N 0.29 0.62 0.12", "B -1.72 2.45 0.18", "N -0.36 1.90 0.38", "N -1.79 3.93 0.28", "B 0.43 -1.92 -0.59", "N 1.75 -2.51 -0.36", "B 1.76 0.66 0.34", "N 2.94 -0.26 0.14", "B 0.75 2.72 0.72", "N 1.98 1.99 0.79", "B -0.60 4.75 0.47", "N 0.67 4.13 0.76", "B 2.96 -1.73 -0.09", "B 4.28 0.40 0.23", "B 3.22 2.64 0.67", "N -4.33 -0.40 -0.32", "N -3.21 -2.63 -0.62", "B -3.01 0.27 -0.32", "N -1.82 -0.55 -0.58", "N -2.97 1.72 -0.06", "B -0.67 -4.13 -0.63", "B -1.95 -1.98 -0.74", "N -0.71 -2.74 -0.86"], "landing_from_above": ["Cr 0.13 -1.42 1.95", "B -0.39 -0.46 -0.32", "N 0.28 0.63 0.18", "B -1.72 2.45 0.21", "N -0.35 1.90 0.41", "N -1.79 3.93 0.30", "B 0.42 -1.92 -0.52", "N 1.75 -2.51 -0.32", "B 1.77 0.66 0.39", "N 2.94 -0.26 0.17", "B 0.75 2.73 0.73", "N 1.98 2.00 0.81", "B -0.60 4.75 0.47", "N 0.67 4.14 0.76", "B 2.97 -1.73 -0.06", "B 4.28 0.41 0.25", "B 3.23 2.64 0.67", "N -4.33 -0.40 -0.32", "N -3.21 -2.63 -0.67", "B -3.02 0.27 -0.29", "N -1.83 -0.56 -0.54", "N -2.97 1.71 -0.03", "B -0.67 -4.13 -0.67", "B -1.96 -1.98 -0.76", "N -0.72 -2.73 -0.87"], "landing_from_below": ["Cr 0.81 -0.47 -2.67", "B -0.38 -0.43 -0.49", "N 0.29 0.62 0.12", "B -1.72 2.44 0.17", "N -0.36 1.89 0.38", "N -1.79 3.92 0.28", "B 0.44 -1.91 -0.67", "N 1.76 -2.51 -0.38", "B 1.76 0.65 0.34", "N 2.94 -0.26 0.12", "B 0.74 2.72 0.72", "N 1.98 1.98 0.78", "B -0.60 4.74 0.47", "N 0.67 4.12 0.76", "B 2.97 -1.73 -0.10", "B 4.28 0.40 0.21", "B 3.22 2.63 0.66", "N -4.33 -0.40 -0.34", "N -3.21 -2.63 -0.61", "B -3.02 0.27 -0.35", "N -1.83 -0.55 -0.62", "N -2.97 1.72 -0.08", "B -0.67 -4.12 -0.61", "B -1.96 -1.98 -0.76", "N -0.72 -2.73 -0.87"], "deepest_minimum": ["Cr 0.62 -0.36 -2.64", "B -0.63 0.36 -0.01", "N 0.62 -0.36 -0.02", "B -1.88 2.53 0.00", "N -0.63 1.81 0.01", "N -1.87 3.97 0.00", "B 0.62 -1.81 -0.01", "N 1.88 -2.53 0.01", "B 1.88 0.36 -0.01", "N 3.13 -0.36 0.01", "B 0.62 2.53 0.00", "N 1.88 1.81 0.01", "B -0.63 4.69 0.00", "N 0.62 3.97 0.00", "B 3.13 -1.80 0.00", "B 4.38 0.36 0.00", "B 3.13 2.53 0.00", "N -4.37 -0.36 0.00", "N -3.12 -2.53 0.00", "B -3.13 0.36 0.00", "N -1.88 -0.36 0.01", "N -3.12 1.80 0.00", "B -0.63 -3.97 0.00", "B -1.88 -1.80 0.00", "N -0.63 -2.53 0.01"], "top_of_the_path": ["Cr -0.50 0.59 2.65", "B -0.35 -0.45 -0.17", "N 0.30 0.38 0.72", "B -1.77 2.48 0.40", "N -0.46 1.93 0.81", "N -1.82 3.95 0.34", "B 0.46 -1.90 -0.51", "N 1.77 -2.50 -0.28", "B 1.79 0.59 0.59", "N 2.96 -0.29 0.32", "B 0.73 2.71 0.74", "N 1.97 1.98 0.75", "B -0.61 4.75 0.38", "N 0.67 4.11 0.55", "B 2.98 -1.74 0.03", "B 4.30 0.39 0.29", "B 3.21 2.63 0.51", "N -4.32 -0.39 -0.22", "N -3.19 -2.60 -0.61", "B -3.01 0.28 -0.15", "N -1.80 -0.52 -0.40", "N -3.00 1.73 0.13", "B -0.65 -4.10 -0.65", "B -1.93 -1.94 -0.67", "N -0.69 -2.69 -0.82"]}, "run_times": ["relaxation with r²SCAN+rVV10 in our DFT code (2 atoms): 4 s on 8 vCPUs (AMD EPYC).", "starting structures, relaxed by the learned potential PET-MAD-S 1.6 (72 atoms): 128 s on 4 vCPUs (AMD EPYC).", "r²SCAN+rVV10 relaxations in our DFT code, with searches for lower electronic states, 31 runs (72 to 73 atoms): 30 to 601 s each on 16 vCPUs (AMD EPYC, Intel Xeon, Intel Xeon 6975P-C).", "a search for resting places and paths, by the learned potential PET-MAD-S 1.6 (73 atoms): 2,872 s on 8 vCPUs (Intel Xeon).", "r²SCAN+rVV10 climbing elastic band in our DFT code, with a search for lower electronic states at its top, 12 runs (73 atoms): 311 to 3,278 s each on 16 vCPUs (AMD EPYC, Intel Xeon).", "single points in our DFT code, with searches for lower electronic states, by r²SCAN+rVV10, rev-vdW-DF2, RPBE, 6 runs (1 to 73 atoms): 37 to 189 s each on 16 vCPUs (AMD EPYC, AMD EPYC 9755, Intel Xeon).", "HSE06+rVV10 single point in our DFT code, started from r²SCAN+rVV10's, with searches for lower electronic states, 5 runs (1 to 73 atoms): 13 to 27 s each on one H100.", "single points in our DFT code, with searches for lower electronic states, by r²SCAN+rVV10 (72 atoms): 32 s on 16 vCPUs (AMD EPYC 9755).", "HSE06+rVV10 single point in our DFT code, started from r²SCAN+rVV10's, with searches for lower electronic states (72 atoms): 19 s on one H200.", "r²SCAN+rVV10 relaxation of the solid metal in our DFT code (2 atoms): 12 s on 8 vCPUs (AMD EPYC)."]}